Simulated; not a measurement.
{"formula": "RbGeBr3", "space_group": "Pna2_1", "property": "Seebeck coefficient against doping and temperature", "of": {"carriers": "electrons"}, "method": {"name": "Boltzmann equation at a constant relaxation time, on HSE06's bands with spin–orbit coupling, as our own script fitted them to its levels and r²SCAN's", "program": "The DFT code and BoltzTraP2 26.3.1", "known_error": "In our only tests with gaps over 1 eV in r²SCAN, on three oxides and TiCoSb, whose gaps reach 2.2 eV, it fell short of all 14 measured coefficients, typically by a third. Our checks add no k-points between the lines that a note describes, so a value can occasionally be off by several times what they show, above all where many bands cross near an edge, as in a supercell."}, "notes": ["Each mass is that of one parabolic band with as many electrons and the same conductivity or Seebeck coefficient.", "The values without an axis are for grains of all orientations side by side.", "While one sign of carrier conducts, the coefficient depends on how the relaxation time changes with energy, and not on its length. The second set of values has scattering in proportion to the density of states, which in doped crystals missed measurements by more, nearly always falling short, and sometimes had the wrong sign.", "Doping only moves the Fermi level in the static crystal's bands, which is crude at 10²¹ per cm³. Phonon drag and polarons are left out, and whether the crystal can be so doped or so heated isn't calculated.", "The remaining notes are on the crystal's structure and ground state.", "The gap of a halide in r²SCAN+rVV10 is typically 25 to 35% too narrow, by our tests."], "values": {"net_doping_per_cm3": [1e+18, 1e+19, 1e+20, 1e+21], "seebeck_coefficient_microvolt_per_K": {"300 K": [-434, -248, -120, -59], "600 K": [-590, -396, -227, -104], "900 K": [-680, -483, -296, -138]}, "seebeck_coefficient_with_scattering_by_density_of_states_microvolt_per_K": {"300 K": [-354, -166, -38, -28], "600 K": [-467, -273, -108, -48], "900 K": [-550, -354, -174, -73]}, "seebeck_coefficient_by_axis_microvolt_per_K": {"a": {"300 K": [-434, -249, -134, -66], "600 K": [-613, -419, -251, -117], "900 K": [-707, -510, -321, -154]}, "b": {"300 K": [-438, -253, -141, -67], "600 K": [-621, -427, -257, -120], "900 K": [-714, -517, -327, -158]}, "c": {"300 K": [-434, -246, -112, -53], "600 K": [-576, -381, -210, -91], "900 K": [-660, -463, -276, -121]}}, "conductivity_over_relaxation_time_1e18_per_ohm_m_s": {"300 K": [0.059, 0.57, 5.0, 44], "600 K": [0.05, 0.5, 4.7, 42], "900 K": [0.045, 0.45, 4.4, 40]}, "conductivity_over_relaxation_time_by_axis_1e18_per_ohm_m_s": {"a": {"300 K": [0.033, 0.32, 2.8, 34], "600 K": [0.031, 0.31, 3.0, 34], "900 K": [0.031, 0.31, 3.2, 33]}, "b": {"300 K": [0.023, 0.22, 2.1, 26], "600 K": [0.022, 0.22, 2.3, 26], "900 K": [0.024, 0.24, 2.4, 26]}, "c": {"300 K": [0.12, 1.2, 10, 72], "600 K": [0.097, 0.96, 8.8, 68], "900 K": [0.081, 0.81, 7.7, 62]}}, "fermi_level_above_the_conduction_band_bottom_eV": {"300 K": [-0.06, 0.0, 0.1, 0.29], "600 K": [-0.2, -0.08, 0.06, 0.27], "900 K": [-0.37, -0.19, 0.0, 0.25]}, "conductivity_mass_in_electron_masses": {"300 K": [0.48, 0.49, 0.57, 0.64], "600 K": [0.56, 0.57, 0.6, 0.66], "900 K": [0.62, 0.62, 0.64, 0.7]}, "seebeck_mass_in_electron_masses": {"300 K": [0.63, 0.67, 0.97, 2.0], "600 K": [1.1, 1.1, 1.3, 1.9], "900 K": [1.4, 1.4, 1.5, 1.8]}, "highest_power_factor_over_relaxation_time_1e10_W_per_m_K2_s": {"300 K": 16, "600 K": 46, "900 K": 76}, "doping_at_that_power_factor_per_cm3": {"300 K": 8e+20, "600 K": 9e+20, "900 K": 1e+21}, "seebeck_coefficient_at_that_power_factor_microvolt_per_K": {"300 K": -67, "600 K": -112, "900 K": -140}, "with_a_coefficient_of_at_least_100_microvolt_per_K": {"highest_power_factor_over_relaxation_time_1e10_W_per_m_K2_s": {"300 K": 9.8}, "doping_at_that_power_factor_per_cm3": {"300 K": 2e+20}, "seebeck_coefficient_at_that_power_factor_microvolt_per_K": {"300 K": -101}}, "gap_of_these_bands_eV": 2.45}, "structure": {"cell": {"a": 8.187, "b": 7.407, "c": 11.17}, "sites": [["Rb", "4a", 0.0911, 0.0395, 0], ["Ge", "4a", 0.0338, 0.5184, 0.2303], ["Br", "4a", 0.0065, 0.5799, 0.0082], ["Br", "4a", 0.1816, 0.8089, 0.2832], ["Br", "4a", 0.2051, 0.8307, 0.7104]], "relaxed_in": "r²SCAN+rVV10", "starting_structure": "a measured one from the Crystallography Open Database"}, "ground_state": {"method": "r²SCAN+rVV10", "program": "dft", "energy_above_hull_meV_per_atom": 0, "magnetic_order": "none"}, "notes_on_the_results": {"notes": ["The bands are r²SCAN's, corrected by a fit to HSE06's own levels at 35 k-points. Near the edges the fit misses a point that is left out of it by about 1 meV, on average.", "The bands have a gap of 2.45 eV, against a gap of 2.08 eV in r²SCAN with spin–orbit coupling.", "Within 0.3 eV of their bottom, the conduction bands have minima at Γ (one valley), at Γ (one valley, 0.12 eV higher), at Γ (one valley, 0.21 eV higher) and at the zone-boundary point k = (0.5, 0.5, 0) (one valley, 0.28 eV higher). Here k is in the reciprocal axes of the conventional cell. Valleys with a barrier of under 15 meV between them count as one. Where two bands cross, the interpolation can make the crossing look like a valley.", "The sums count the calculated bands' states within 1.2 eV of the band edges, with BoltzTraP2's limit on the Fermi function's argument (fd._FD_XMAX) set to 60. For the second set, our script finds the mean squared velocity at each energy in bins of 0.005 meV, on up to eight randomly shifted k-meshes.", "BoltzTraP2 interpolated the bands from 553 k-points that symmetry leaves distinct, and misses further points near the edges by about 1 meV. The crystal's lattice planes lie up to 11.2 Å apart, so each k-point near a band edge was put on a line of 12 across the zone, at right angles to those planes. As a check, the sums were repeated with lines of half as many, and with a Fourier series that is smoother from one line to the next, each time with other random shifts. That changes the given tables of Seebeck coefficients and conductivities by 1% or less, with a coefficient's size taken as at least 86 μV/K and at most 500.", "The highest power factor is sought among the dopings of 10¹⁷ to 10²¹ per cm³ that give the coefficient the carriers' own sign, and leave the Fermi level within 0.5 eV of the gap. At 300 K its coefficient is under 100 μV/K in size, so the carriers' own conduction of heat would leave a poor thermoelectric."]}, "run_times": {"this_property": ["r²SCAN single point (20 atoms, 18 k-points): 22 s on 4 vCPUs (AMD EPYC).", "r²SCAN single point (20 atoms, 72 k-points): 15 s on 16 vCPUs (AMD EPYC).", "r²SCAN single point with band energies, 2 runs (20 atoms, 18 k-points): 13 s (bands at 19 k-points) and 25 s (bands at 60 k-points) on 16 vCPUs (AMD EPYC).", "r²SCAN single point with band energies, 2 runs (20 atoms, 18 k-points, bands at 8 k-points): 28 to 30 s each on 4 vCPUs (AMD EPYC).", "r²SCAN+SOC single point with band energies, 6 runs (20 atoms, 18 k-points): from 40 s (bands at 5 k-points) to 4.8 min (bands at 84 k-points) on 16 vCPUs (Intel Xeon), summing to 15 min.", "Gaussian-process model of a hybrid's correction to the bands, 3 runs: 2 s each on 4 vCPUs (AMD EPYC), summing to 6 s.", "HSE06+SOC single point with band energies, 4 runs (20 atoms, 8 k-points, light settings): from 3.3 min to 5.3 min (both of those: bands at 9 k-points) on 32 vCPUs, summing to 17 min.", "r²SCAN+SOC single point with band energies, 5 runs (20 atoms, 18 k-points, bands at 76 k-points): 2.9 to 8.5 min each on 16 vCPUs (Intel Xeon), summing to 21 min.", "BoltzTraP2, band interpolation and Boltzmann transport, 3 runs (20 atoms, 18 bands): from 12 s to 14 s (both of those: 553 irreducible k-points) on 4 vCPUs (AMD EPYC), summing to 39 s.", "BoltzTraP2, band interpolation and search for valleys (20 atoms, 18 bands, 179 irreducible k-points): 3 s on 4 vCPUs (AMD EPYC).", "Together these used 19 vCPU-hours."]}}